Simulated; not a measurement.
{"formula": "ScInO3", "space_group": "R-3", "property": "point defect", "of": {"defect": "interstitial H"}, "method": {"name": "DD-RSH-CAM supercell at one k-point, with the atoms held where r²SCAN left them after a search in PBEsol, and corrected for its size", "program": "VASP 6.6.1, with our DFT code for the band gap and the permittivities, and pydefect 0.10.1 for the correction", "known_error": "Hydrogen's levels were 0.13 eV from measured ones on average in eight semiconductors, though in wide gaps it came out deep where a shallow state is also seen."}, "notes": ["Charges from +1 to −1 were calculated, in a supercell of 60 atoms whose images lie 9.6 Å apart. There, at one mean-value k-point, away from Γ, VASP relaxed ten defect structures with PBEsol, and then, with r²SCAN, the best at each charge that the defect held. A relaxation stops, often at its first step in the second functional, once it is predicted to gain under 4 meV more in the first or 8 meV in the second, and that gain is counted. One that runs out of steps may have up to 50 meV left. The size correction (after Kumagai and Oba) uses a static permittivity of 14.4 to 16.0 by axis.", "VASP then ran DD-RSH-CAM on four of the defect's structures and on the perfect cell, with the atoms held. Those are the states that were stable in r²SCAN or might become so, and the hybrid hasn't tested any other charge. The valence-band top is the perfect cell's highest level, moved by r²SCAN's step from its k-point to the true top, and the gap of 5.9 eV is DD-RSH-CAM's by our DFT code. DD-RSH-CAM's share of exact exchange falls from 100% at short range to 23% at long range, which is the inverse of the crystal's electronic permittivity, and is half way between at 0.3 Å.", "Only its likeliest places were calculated, so a lower one may have been missed. Only the nearest neighbours are listed, so longer bonds may be left out.", "In our tests on nine oxides of Zn, Cd or main-group metals, DD-RSH-CAM's gap was always wider than the measured one, by 0.7 eV on average. So this gap may be too wide, and levels may lie nearer one edge or both than is given.", "The remaining notes are on the crystal's structure and ground state.", "The gap in r²SCAN is typically 20 to 30% too narrow, by our tests."], "structure": {"cell": {"a": 5.418, "c": 14.408}, "sites": [["Sc", "6c", 0, 0, 0.1455], ["In", "6c", 0, 0, 0.3579], ["O", "18f", 0.0082, 0.3029, 0.7519]], "relaxed_in": "r²SCAN", "starting_structure": "a calculated one from the Open Quantum Materials Database"}, "values": {"host_band_gap_eV": 5.92, "stable_charges": [1, -1], "transition_levels": [{"charges": "+1/-1", "above_valence_band_eV": 5.06, "below_conduction_band_eV": 0.86}]}, "ground_state": {"method": "r²SCAN", "program": "our DFT code", "energy_above_hull_meV_per_atom": 37, "magnetic_order": "none"}, "notes_on_the_results": {"notes": ["As the Fermi level rises through the gap, the defect's charge goes from +1 to −1. (+1/−1) lies 5.06 eV above the valence-band top and 0.86 eV below the conduction-band bottom. It takes more than one electron at once (negative U), and there the charge 0 lies 0.83 eV higher by a hydrogen-like estimate.", "Counting from the valence-band top, the study from r²SCAN's energies, in HSE06's gap of 4.9 eV, has (+1/−1) at 4.04 eV. That puts (+1/−1) 0.84 eV below HSE06's conduction-band bottom.", "At a charge of +1, it has 1 O at 1.00 Å. At a charge of −1, it has 2 In at 1.88 Å."]}, "run_times": {"this_property": ["Our DFT code, r²SCAN DFPT permittivity and Born charges with their ground state (10 atoms, 98 k-points, further k-points of its own for the field's response): 8 s on 16 vCPUs (AMD EPYC).", "Our DFT code, RPA@r²SCAN dielectric matrix at one q-point with its ground state (10 atoms, 4 k-points, 1,096 empty bands, 150 eV screening cutoff): 15 s on 16 vCPUs (AMD EPYC).", "Our DFT code, DD-RSH-CAM single point (10 atoms, 50 k-points): 16 s on 16 vCPUs (Intel Xeon).", "Our DFT code, DD-RSH-CAM's screened stand-in single point with band energies (10 atoms, 50 k-points, bands at 2 k-points): 34 s on 16 vCPUs (AMD EPYC).", "Our DFT code, r²SCAN single point (10 atoms, 98 k-points): 6 s on 4 vCPUs (Intel Xeon 6975P-C).", "Our DFT code, HSE06 single point with band energies (10 atoms, 50 k-points, bands at 2 k-points): 25 s on 16 vCPUs (AMD EPYC).", "Our DFT code, r²SCAN single point with band energies (10 atoms, 196 k-points, bands at 4 k-points): 4 s on 4 vCPUs (AMD EPYC 9R45).", "Our DFT code, r²SCAN DFPT Γ-point phonons, permittivity and Born charges with their ground state (10 atoms, 98 k-points, further k-points of its own for the field's response): 34 s on 4 vCPUs (Intel Xeon Platinum 8488C).", "pydefect, finite-size charge corrections, 16 runs: 2 to 4 s each on 4 vCPUs (AMD EPYC), summing to 36 s.", "Its runs, timed or not, include those on the perfect crystal, and the semilocal search for the defect's structures."]}}